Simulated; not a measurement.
{"formula": "NiGe14Si17", "space_group": "Pm", "property": "plasma frequency and Fermi velocity", "method": {"name": "r²SCAN", "program": "The DFT code and BoltzTraP2 26.3.1", "known_error": "In our tests on 28 metals, its plasma frequencies missed the measured ones by 13% in the median and were mostly too high, most of all in the magnets Fe and FeSn, at 1.7 and 2.6 times the measured."}, "notes": ["BoltzTraP2 interpolated the bands from 624 irreducible k-points. The sums over the Fermi surface are at 300 K, without spin–orbit coupling. The plasma frequency is Drude's, unscreened. All electrons are taken to have one mean free path λ, which isn't calculated. Correlations that make electrons heavier are left out."], "caution": "Some of these results are doubtful; see the notes after them.", "values": {"plasma_frequency_eV": 1.33, "rms_fermi_velocity_1e5_m_per_s": 4.64, "resistivity_times_mean_free_path_1e-16_ohm_m2": 150, "lowest_plasma_frequency_eV": 0.1, "highest_plasma_frequency_eV": 2.15, "resistivity_times_mean_free_path_along_best_axis_1e-16_ohm_m2": 57.8, "resistivity_times_mean_free_path_along_worst_axis_1e-16_ohm_m2": null}, "structure": {"cell": {"a": 5.535, "b": 3.911, "c": 30.951, "beta": 90.44}, "sites": [["Ni", "1a", 0.0075, 0, 0.0032], ["Ge", "1a", -0.0068, 0, 0.3749], ["Ge", "1a", 0.7407, 0, 0.3093], ["Ge", "1a", 0.7518, 0, 0.5641], ["Ge", "1a", 1.0034, 0, 0.881], ["Ge", "1a", 0.9814, 0, 0.1193], ["Ge", "1b", 0.2135, 0.5, 0.9959], ["Ge", "1b", 0.2279, 0.5, 0.2454], ["Ge", "1b", 0.2381, 0.5, 0.4986], ["Ge", "1b", 0.2489, 0.5, 0.7504], ["Ge", "1b", 0.2659, 0.5, 0.8788], ["Ge", "1b", 0.4804, 0.5, 0.3106], ["Ge", "1b", 0.4897, 0.5, 0.564], ["Ge", "1b", 0.4808, 0.5, 0.0598], ["Ge", "1b", 0.5124, 0.5, 0.814], ["Si", "1a", 0.7255, 0, 0.1828], ["Si", "1a", 0.7363, 0, 0.4374], ["Si", "1a", 0.7478, 0, 0.6894], ["Si", "1a", 0.7604, 0, 0.947], ["Si", "1a", 0.7621, 0, 0.8153], ["Si", "1a", 0.7284, 0, 0.0544], ["Si", "1a", 0.9778, 0, 0.2446], ["Si", "1a", 0.9978, 0, 0.752], ["Si", "1a", 0.9875, 0, 0.4992], ["Si", "1a", 1.002, 0, 0.6281], ["Si", "1b", 0.2447, 0.5, 0.6276], ["Si", "1b", 0.2314, 0.5, 0.1222], ["Si", "1b", 0.2433, 0.5, 0.3749], ["Si", "1b", 0.484, 0.5, 0.1832], ["Si", "1b", 0.5043, 0.5, 0.6881], ["Si", "1b", 0.4949, 0.5, 0.4364], ["Si", "1b", 0.5189, 0.5, 0.9413]], "relaxed_in": "r²SCAN", "starting_structure": "a calculated one from the Open Quantum Materials Database"}, "ground_state": {"method": "r²SCAN", "program": "dft", "energy_above_hull_meV_per_atom": 79, "magnetic_order": "none"}, "notes_on_the_results": {"notes": ["The plasma frequency is 2.15 eV along b, 0.80 along a and 0.10 along c, with a root mean square of 1.33. On their own k-mesh, these sums have 0.066 states per eV and atom at the Fermi level.", "The resistivity times λ is 57.8 × 10⁻¹⁶ Ω m² along b, 387 along a and 11000 along c, with a harmonic mean of 150. A product of over 999 isn't given as a value, since it is only rough, and the k-mesh's noise can make it far too low.", "A plasma frequency under 0.2 eV may be mostly the k-mesh's noise."]}, "run_times": {"this_property": ["r²SCAN single point with band energies, 7 runs (32 atoms, 60 k-points): from 44 s (bands at 105 k-points) to 9.8 min (bands at 320 k-points) on 16 vCPUs, summing to 32 min.", "BoltzTraP2, band interpolation and Boltzmann transport, 4 runs (32 atoms, 8 bands): from 2 s (35 irreducible k-points) to 3 s (624 irreducible k-points) on 4 vCPUs (AMD EPYC), summing to 10 s.", "Together these used 8.4 vCPU-hours."]}}